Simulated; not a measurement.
{"formula": "InBS2", "space_group": "R-3m", "property": "lattice thermal conductivity", "of": {"temperature_K": 300}, "method": {"name": "the phonons' Boltzmann equation with three-phonon, four-phonon and isotope scattering, and wave-like tunnelling between branches, on forces from r²SCAN", "program": "The DFT code, phono3py 4.13 and FourPhonon 1.3, with our own scripts for the force constants", "known_error": "In our test of r²SCAN near 300 K on 7 crystals with such strongly damped phonons, it was typically a factor of 1.4 from the measured value, and mostly too low."}, "notes": ["The crystal is taken as perfectly ordered, and any mixing of its elements on one kind of site, as in a solid solution, would usually lower the conductivity, and greatly if their masses differ widely.", "The conductivity is a mean over directions, for the perfect lattice as it is at 0 K, whether or not that survives to this temperature.", "The force constants were fitted to the forces in 58 randomly displaced supercells, with Born charges found by perturbation theory with r²SCAN.", "The strongest bonds set the cubic forces' share, which says little of a loosely held atom.", "The carriers' medians are weighted by the heat that each mode carries, and that of the free path needn't be the product of the other two. These medians follow whichever modes still carry the heat, so more scattering can raise them.", "The carriers' speed along a direction is only its part that way, and the figures that name no direction are of the mean.", "Branches are counted from the lowest at each wavevector.", "The phonons' mesh has 225 wavevectors, and a listed mode's share of the heat is that of all its equivalent wavevectors together. The modes nearest Γ also stand for the longer waves that the mesh misses, so their shares, and those of the lowest frequencies, depend on the mesh. The four-phonon rates are sampled at random, so the lifetime and share of a mode that is scattered mostly that way can be far off.", "Tunnelling between branches is in the conductivity, and is left out of the shares of the heat and of the medians.", "An element's sites are numbered in the order in which the structure lists them.", "Wavevectors q are in the reciprocal axes of the conventional cell.", "The remaining notes are on the crystal's structure and ground state.", "The gap in r²SCAN is typically 20 to 30% too narrow, by our tests."], "caution": "Some of these results are doubtful; see the notes after them.", "values": {"conductivity_W_per_m_K": 0.69, "conductivity_by_axis_W_per_m_K": {"a": 0.91, "b": 0.91, "c": 0.24}, "isotopically_pure_conductivity_W_per_m_K": 0.7, "conductivity_in_100_nm_grains_W_per_m_K": 0.67, "conductivity_by_axis_within_one_100_nm_grain_W_per_m_K": {"a": 0.89, "b": 0.89, "c": 0.22}, "frequency_below_which_heat_is_carried_in_100_nm_grains_cm-1": {"50%": 175, "90%": 323}, "percent_of_heat_by_the_lowest_three_branches_in_100_nm_grains": 31, "lattice_thermal_diffusivity_mm2_per_s": 0.43, "isochoric_heat_capacity_MJ_per_m3_K": 1.6, "heat_carriers": {"median_free_path_nm": 2.2, "median_speed_km_per_s": 1.5, "median_lifetime_ps": 1.4, "percent_of_heat_capacity_that_carries_half_the_heat": 4.1}, "heat_carriers_along_the_best_direction": {"median_speed_km_per_s": 1.3, "median_lifetime_ps": 1.3, "percent_of_heat_capacity_that_carries_half_the_heat": 2.9}, "heat_carriers_along_the_worst_direction": {"median_speed_km_per_s": 1.2, "median_lifetime_ps": 6.4, "percent_of_heat_capacity_that_carries_half_the_heat": 0.11}, "frequency_below_which_heat_is_carried_cm-1": {"50%": 172, "90%": 323}, "percent_of_heat_by_frequency_cm-1": {"0 to 50": 38, "50 to 100": 5, "100 to 150": 6, "150 to 200": 9, "200 to 250": 15, "250 to 300": 13, "300 to 350": 10, "over 350": 4}, "percent_of_heat_by_branch": {"1": 15, "2": 15, "3": 4, "4": 1, "5": 1, "6": 0, "7 to 72": 64}, "modes_that_carry_the_most_heat": [{"branch": 2, "at": "q = (1/5, 0, 0)", "equivalent_wavevectors": 6, "frequency_cm-1": 17, "speed_km_per_s": 1.9, "lifetime_ps": 11, "percent_of_heat": 4.3}, {"branch": 1, "at": "q = (1/5, 0, 0)", "equivalent_wavevectors": 6, "frequency_cm-1": 8, "speed_km_per_s": 1.4, "lifetime_ps": 16, "percent_of_heat": 3.3}, {"branch": 2, "at": "q = (0, 1/5, 1/3)", "equivalent_wavevectors": 6, "frequency_cm-1": 17, "speed_km_per_s": 1.9, "lifetime_ps": 7.3, "percent_of_heat": 2.5}, {"branch": 3, "at": "q = (0, 0, 1/3)", "equivalent_wavevectors": 2, "frequency_cm-1": 18, "speed_km_per_s": 2.7, "lifetime_ps": 9.6, "percent_of_heat": 2.2}, {"branch": 1, "at": "q = (1/5, 0, 1/3)", "equivalent_wavevectors": 6, "frequency_cm-1": 19, "speed_km_per_s": 1.9, "lifetime_ps": 5.8, "percent_of_heat": 1.9}, {"branch": 2, "at": "q = (1/5, 0, 1/3)", "equivalent_wavevectors": 6, "frequency_cm-1": 20, "speed_km_per_s": 1.8, "lifetime_ps": 6.5, "percent_of_heat": 1.8}, {"branch": 1, "at": "q = (0, 1/5, 1/3)", "equivalent_wavevectors": 6, "frequency_cm-1": 17, "speed_km_per_s": 1.8, "lifetime_ps": 6.3, "percent_of_heat": 1.8}, {"branch": 1, "at": "q = (1/5, 1/5, 1/3)", "equivalent_wavevectors": 12, "frequency_cm-1": 21, "speed_km_per_s": 1.4, "lifetime_ps": 4.4, "percent_of_heat": 1.4}], "heat_capacity_weighted_anharmonic_linewidth_percent_of_frequency": 7.8, "that_linewidth_without_four_phonon_scattering_percent": 5.1, "cubic_forces_at_classical_thermal_displacements_percent_of_harmonic": 16, "four_phonon_percent_of_heat_carrying_phonons_scattering": 19, "tunnelling_percent_of_conductivity": 45}, "structure": {"cell": {"a": 9.951, "c": 17.533}, "sites": [["In", "18h", 0.1374, 0.8626, 0.0829], ["B", "18h", 0.1022, 0.8978, 0.2948], ["S", "18h", 0.1068, 0.8932, 0.7392], ["S", "18h", 0.1246, 0.8754, 0.4064]], "relaxed_in": "r²SCAN", "starting_structure": "a calculated one from the Alexandria database"}, "ground_state": {"method": "r²SCAN", "program": "dft", "energy_above_hull_meV_per_atom": 160, "magnetic_order": "none"}, "notes_on_the_results": {"notes": ["The conductivity would be 17% higher without four-phonon scattering, and unchanged in the relaxation-time approximation.", "Our own correction for the longest sound waves, which phono3py's mesh samples poorly, gives 5% of the conductivity.", "The grains' walls are taken to scatter every phonon. The conductivity in grains includes 0.31 W/(m K) of tunnelling, which was calculated again with the walls' scattering added to the modes' widths. The values by axis within one grain include tunnelling.", "Tunnelling isn't calculated again for the mean values without four-phonon scattering and with one isotope of each element, but is held at 0.31 W/(m K).", "By the fitted force constants, the lowest optical mode at Γ is 28 cm⁻¹, moving the atoms mostly along c, with 100% of its kinetic energy on In; and the lowest mode of the waves that double the cell, at q = (0, 0, 3/2), is 17 cm⁻¹, moving the atoms mostly perpendicular to c, with 67% of its kinetic energy on In and 28% on S (14% on S1 and 14% on S2). Under 40 cm⁻¹ the fit can be off by tens of cm⁻¹, and can hide a weak instability. A mode can be low because its atoms are heavy, so these shares needn't show which atom is held most loosely.", "At 300 K its phonons are strongly damped. Heat then also shifts their frequencies, which is left out, and can change the value by a third or more.", "A separate calculation of its harmonic spectrum, by frozen waves, found no imaginary mode at its own wavevectors."]}, "run_times": {"this_property": ["Drawing of randomly displaced supercells: 2 s on 4 vCPUs (AMD EPYC).", "r²SCAN single point, 62 runs: from 7 s (72 atoms, 4 k-points) to 52 s (120 atoms, 12 k-points) on 16 vCPUs, summing to 17 min.", "r²SCAN DFPT permittivity and Born charges with their ground state (24 atoms, 50 k-points, further k-points of its own for the field's response): 38 s on 16 vCPUs (AMD EPYC).", "phono3py and FourPhonon, phonon Boltzmann transport with three-phonon scattering and randomly sampled four-phonon processes, after a fit of force constants to given forces (24 atoms, 225 three-phonon q-points): 2.8 min on 16 vCPUs (AMD EPYC).", "Together these used 5.4 vCPU-hours."]}}